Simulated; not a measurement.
{"formula": "Sc6CuAs2", "space_group": "P-62m", "property": "relaxed structure and formation energy", "method": {"name": "r²SCAN", "program": "dft", "known_error": "On compounds other than oxides and halides in our tests, it missed measured formation enthalpies by 0.06 eV per atom and volumes by 1.6% on average. Its competing phases and elements may have used any of our builds. Put on one zero, their energies agreed within 0.13 meV per atom in nine of ten, but about one magnetic run in fifty ended in another state."}, "notes": ["A learned potential took the relaxation's first steps, and DFT finished it. No distortion of lower symmetry was looked for, except any that an order of spins or orbitals brings, so the crystal may be unstable against one.", "The hull is built from a list of measured and predicted phases of these elements, in the same method. Most of those were relaxed by a learned potential and then loosely by DFT, which in a few left the potential's cell as it was.", "In our tests the cohesive energies of 22 transition metals missed by 0.4 eV per atom on average, and a compound carries its elements' errors in proportion.", "The states at the Fermi level are averaged over about 0.1 eV.", "A label such as Sc1 counts that element's sites, in the structure's order.", "The formation energy is relative to hcp Sc (ferromagnetic in r²SCAN, unlike the real metal; the moments lower that metal by about 40 meV per Sc atom), fcc Cu and black As (not its usual form).", "Our list of phases has no other structure of this formula, so none was compared.", "r²SCAN can give a metal moments that are too large, or that the real one lacks, and can choose the wrong order."], "values": {"formation_energy_eV_per_atom": -0.783, "energy_above_hull_meV_per_atom": 23, "cohesive_energy_eV_per_atom": 4.54, "band_gap_eV": 0.0, "states_at_fermi_level_per_eV_per_atom": 0.53, "unenhanced_sommerfeld_coefficient_mJ_per_K2_per_mol_of_atoms": 1.26, "density_g_per_cm3": 4.43, "volume_Å3_per_atom": 20.13, "magnetic_order": "ferromagnetic", "kind_of_order_is_decided_in_this_method": true, "net_moment_μB_per_formula_unit": 5.54, "dimensions_of_bonding": 3, "is_polar": false, "nearest_neighbours_Å": {"Sc–Cu": 2.66, "Sc–As": 2.82}, "neighbours": {"Sc1": "4 As at 2.95 Å, 1 Cu at 3.02 Å and 6 Sc (2 at 3.16 and 4 at 3.27 Å)", "Sc2": "2 Cu at 2.66 Å, 2 As at 2.82 Å and 8 Sc (4 at 3.16 and 4 at 3.27 Å)", "Cu": "9 Sc (6 at 2.66 and 3 at 3.02 Å) [tricapped trigonal prism]", "As": "9 Sc (3 at 2.82 and 6 at 2.95 Å)"}, "shortest_distances_of_other_pairs_Å": {"Cu–Cu": 3.87}, "lowest_mixture_of_other_formulas": [{"formula": "Sc7As3", "space_group": "I4/mcm", "share_of_atoms": 0.37, "formation_energy_eV_per_atom": -0.996, "structure_is_from": "the Materials Project"}, {"formula": "Sc2Cu", "space_group": "Pnma", "share_of_atoms": 0.333, "formation_energy_eV_per_atom": -0.205, "structure_is_by_analogy": true}, {"formula": "Sc5As3", "space_group": "Pnma", "share_of_atoms": 0.296, "formation_energy_eV_per_atom": -1.244, "structure_is_from": "the Materials Project"}], "energy_above_that_mixture_meV_per_atom": 23}, "structure": {"cell": {"a": 7.349, "c": 3.873}, "sites": [["Sc", "3f", 0.4112, 0, 0], ["Sc", "3g", 0.7518, 0, 0.5], ["Cu", "1a", 0, 0, 0], ["As", "2d", "1/3", "2/3", 0.5]], "relaxed_in": "r²SCAN", "before_relaxation": {"source": "a calculated one from the Alexandria database", "space_group": "P-62m", "cell": {"a": 7.454, "c": 3.781}, "sites": [["Sc", "3f", 0.4021, 0, 0], ["Sc", "3g", 0.7424, 0, 0.5], ["Cu", "1a", 0, 0, 0], ["As", "2d", "1/3", "2/3", 0.5]]}}, "notes_on_the_results": {"notes": ["Through its 4 As, Sc1 shares edges with 8 Sc, and corners with 16 Sc (Sc–As–Sc 69 to 139°). Through its 2 As, Sc2 shares edges with 2 Sc, and corners with 12 Sc (Sc–As–Sc 69 to 139°). That count leaves out Cu."]}, "run_times": {"relaxation_and_ground_state": ["The learned potential PET-MAD, first guess at the structure, which DFT may not use (9 atoms): 7 s on 4 vCPUs (AMD EPYC).", "r²SCAN single point, 10 runs (9 atoms): from 12 s (225 k-points, light settings) to 2.6 min (225 k-points, spin-polarised, light settings) on 4 vCPUs (AMD EPYC), summing to 7.3 min.", "r²SCAN single point, 6 runs (18 atoms, spin-polarised): from 25 s (5×5×5 k-mesh, light settings) to 61 s (240 k-points) on 16 vCPUs (AMD EPYC), summing to 4.8 min.", "r²SCAN relaxation, 3 runs (spin-polarised): from 17 s (9 atoms, 250 k-points, 6 steps) to 62 s (18 atoms, 112 k-points, 5 steps) on 16 vCPUs (AMD EPYC), summing to 2.2 min.", "r²SCAN single point (18 atoms, 180 k-points, spin-polarised, light settings): 10 min on 16 vCPUs (AMD EPYC).", "r²SCAN single point with band energies (9 atoms, 637 k-points, bands at 128 k-points, spin-polarised): 18 s on 16 vCPUs (AMD EPYC).", "Together these used 5.1 vCPU-hours."]}}